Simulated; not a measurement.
{"material": "amorphous B₀.₉La₀.₁O₁.₅ on GaN", "family": "amorphous insulators on GaN and silicon carbide", "design": {"channel": "GaN", "host": "B", "guest": "La", "share": 0.1, "nitrogen": 0}, "what": "one periodic stack of amorphous B₀.₉La₀.₁O₁.₅ and GaN(0001), with two interfaces", "formula": "Ga120La5B47H18N120O87", "method": "Quenched from the melt with the learned potential PET-MAD, and partly relaxed in r²SCAN with the channel's inner planes held. The barriers use this stack's line-up, HSE06 edges for the channel, and dielectric-dependent PBE0 edges for the vibrating glass. The channel is two mirrored halves, whose backs are capped with hydrogen and face each other across a gap.", "check_against_measurements": {"summary": "Barriers for holes were compared with 18 photoemission values from three groups, mostly of simple oxides on GaN. A change of insulator within one group's values was 0.63 eV off, against 1.03 eV for predicting no change, but among the metal oxides alone it was hardly better than predicting no change. Barriers for electrons failed the same check (1.6 eV off, no better than no change), and oxynitrides, the interface's own dipole and the other properties are unchecked.", "properties": {"barrier for holes": {"bar": "missed, with an error in a change of 0.63 eV, where 0.5 was allowed and predicting no change gives 1.03", "least_change_taken_as_resolved": "0.65 eV"}}, "failed": {"barrier for electrons": "an error in a change of 1.63 eV, against a bar of 0.50 and 1.60 for predicting no change"}}, "known_limit": "Against 12 measured cases on GaN and SiC, ten of this method's conduction edges were within about 0.8 eV, as often high as low. MgO's was about 3 eV too low, and that of an oxide of Al and Ti 1.5 eV too high. So a change in the barrier for electrons between insulators was no better than predicting none.", "caveats": ["By our own rule, a cell is partly crystallised if its cations' strongest Bragg peak is over half a perfect crystal's. Glassy ones have 0.15 to 0.4 of it, and some lie between.", "The hybrid's gaps of these glasses can miss those of real films by about 2 eV either way. Silica's is 9.9 eV against a measured 8.9 (Afanas'ev and Stesmans, 2000), and MgO's barriers on GaN are 2.3 eV for holes and 0.1 for electrons, against a measured 1.2 and 2.8 (Supardan and colleagues, 2019)."], "quench_ps": 13.8, "partly_crystallised": false, "strongest_bragg_peak_of_the_cations": 0.18, "barriers_ev": {"electrons": 3.769, "holes": 1.79}, "r2scan_gap_at_one_k_point_ev": 2.092, "largest_force_left_ev_angstrom": 0.114, "structure_from_learned_potential": {"lattice_angstrom": [[9.567, 5.524, 0.0], [-9.567, 5.524, 0.0], [0.0, 0.0, 46.214]], "sites_fractional": [["Ga", 0.0, 0.4988, 0.6082], ["Ga", 0.159, 0.8258, 0.6049], ["Ga", 0.0065, 0.0002, 0.6068], ["Ga", 0.166, 0.3343, 0.6067], ["Ga", 0.3355, 0.6657, 0.6004], ["Ga", 0.3376, 0.161, 0.6076], ["Ga", 0.4975, 0.4908, 0.6081], ["Ga", 0.669, 0.8325, 0.605], ["Ga", 0.4885, 0.9929, 0.6083], ["Ga", 0.6658, 0.3303, 0.6074], ["Ga", 0.8373, 0.6685, 0.6089], ["Ga", 0.8266, 0.1646, 0.6058], ["N", 0.1666, 0.6592, 0.592], ["N", 0.3249, 0.99, 0.5915], ["N", 0.1735, 0.1714, 0.594], ["N", 0.3357, 0.4986, 0.5929], ["N", 0.5017, 0.8333, 0.5927], ["N", 0.5019, 0.33, 0.5927], ["N", 0.665, 0.6611, 0.5948], ["N", 0.8375, 0.0026, 0.594], ["N", 0.6586, 0.1585, 0.5936], ["N", 0.835, 0.4999, 0.5943], ["N", 0.996, 0.8327, 0.5915], ["N", 0.9948, 0.3279, 0.5933], ["Ga", 0.1653, 0.6657, 0.5499], ["Ga", 0.3323, 0.999, 0.5505], ["Ga", 0.1684, 0.1672, 0.5514], ["Ga", 0.3341, 0.4985, 0.5503], ["Ga", 0.5012, 0.8352, 0.5501], ["Ga", 0.5003, 0.3325, 0.5511], ["Ga", 0.6668, 0.6648, 0.5517], ["Ga", 0.8351, 0.001, 0.551], ["Ga", 0.665, 0.1657, 0.5511], ["Ga", 0.8337, 0.5005, 0.5518], ["Ga", 0.999, 0.833, 0.5504], ["Ga", 0.9993, 0.333, 0.551], ["N", 0.0, 0.5, 0.5371], ["N", 0.1667, 0.8333, 0.5371], ["N", 0.0, 0.0, 0.5371], ["N", 0.1667, 0.3333, 0.5371], ["N", 0.3333, 0.6667, 0.5371], ["N", 0.3333, 0.1667, 0.5371], ["N", 0.5, 0.5, 0.5371], ["N", 0.6667, 0.8333, 0.5371], ["N", 0.5, 0.0, 0.5371], ["N", 0.6667, 0.3333, 0.5371], ["N", 0.8333, 0.6667, 0.5371], ["N", 0.8333, 0.1667, 0.5371], ["Ga", 0.0, 0.5, 0.4947], ["Ga", 0.1667, 0.8333, 0.4947], ["Ga", 0.0, 0.0, 0.4947], ["Ga", 0.1667, 0.3333, 0.4947], ["Ga", 0.3333, 0.6667, 0.4947], ["Ga", 0.3333, 0.1667, 0.4947], ["Ga", 0.5, 0.5, 0.4947], ["Ga", 0.6667, 0.8333, 0.4947], ["Ga", 0.5, 0.0, 0.4947], ["Ga", 0.6667, 0.3333, 0.4947], ["Ga", 0.8333, 0.6667, 0.4947], ["Ga", 0.8333, 0.1667, 0.4947], ["N", 0.1667, 0.6667, 0.4809], ["N", 0.3333, 1.0, 0.4809], ["N", 0.1667, 0.1667, 0.4809], ["N", 0.3333, 0.5, 0.4809], ["N", 0.5, 0.8333, 0.4809], ["N", 0.5, 0.3333, 0.4809], ["N", 0.6667, 0.6667, 0.4809], ["N", 0.8333, 1.0, 0.4809], ["N", 0.6667, 0.1667, 0.4809], ["N", 0.8333, 0.5, 0.4809], ["N", 0.0, 0.8333, 0.4809], ["N", 1.0, 0.3333, 0.4809], ["Ga", 0.1667, 0.6667, 0.4385], ["Ga", 0.3333, 1.0, 0.4385], ["Ga", 0.1667, 0.1667, 0.4385], ["Ga", 0.3333, 0.5, 0.4385], ["Ga", 0.5, 0.8333, 0.4385], ["Ga", 0.5, 0.3333, 0.4385], ["Ga", 0.6667, 0.6667, 0.4385], ["Ga", 0.8333, 1.0, 0.4385], ["Ga", 0.6667, 0.1667, 0.4385], ["Ga", 0.8333, 0.5, 0.4385], ["Ga", 0.0, 0.8333, 0.4385], ["Ga", 1.0, 0.3333, 0.4385], ["N", 0.0, 0.5, 0.4247], ["N", 0.1667, 0.8333, 0.4247], ["N", 0.0, 0.0, 0.4247], ["N", 0.1667, 0.3333, 0.4247], ["N", 0.3333, 0.6667, 0.4247], ["N", 0.3333, 0.1667, 0.4247], ["N", 0.5, 0.5, 0.4247], ["N", 0.6667, 0.8333, 0.4247], ["N", 0.5, 0.0, 0.4247], ["N", 0.6667, 0.3333, 0.4247], ["N", 0.8333, 0.6667, 0.4247], ["N", 0.8333, 0.1667, 0.4247], ["Ga", 0.0, 0.5, 0.3823], ["Ga", 0.1667, 0.8333, 0.3823], ["Ga", 0.0, 0.0, 0.3823], ["Ga", 0.1667, 0.3333, 0.3823], ["Ga", 0.3333, 0.6667, 0.3823], ["Ga", 0.3333, 0.1667, 0.3823], ["Ga", 0.5, 0.5, 0.3823], ["Ga", 0.6667, 0.8333, 0.3823], ["Ga", 0.5, 0.0, 0.3823], ["Ga", 0.6667, 0.3333, 0.3823], ["Ga", 0.8333, 0.6667, 0.3823], ["Ga", 0.8333, 0.1667, 0.3823], ["N", 0.1667, 0.6667, 0.3685], ["N", 0.3333, 1.0, 0.3685], ["N", 0.1667, 0.1667, 0.3685], ["N", 0.3333, 0.5, 0.3685], ["N", 0.5, 0.8333, 0.3685], ["N", 0.5, 0.3333, 0.3685], ["N", 0.6667, 0.6667, 0.3685], ["N", 0.8333, 1.0, 0.3685], ["N", 0.6667, 0.1667, 0.3685], ["N", 0.8333, 0.5, 0.3685], ["N", 0.0, 0.8333, 0.3685], ["N", 1.0, 0.3333, 0.3685], ["H", 0.3333, 1.0, 0.3464], ["H", 0.1667, 0.1667, 0.3464], ["H", 0.3333, 0.5, 0.3464], ["H", 0.5, 0.8333, 0.3464], ["H", 0.6667, 0.6667, 0.3464], ["H", 0.6667, 0.1667, 0.3464], ["H", 0.8333, 0.5, 0.3464], ["H", 0.0, 0.8333, 0.3464], ["H", 1.0, 0.3333, 0.3464], ["Ga", 0.9987, 0.5055, 0.9983], ["Ga", 0.1646, 0.8336, 0.999], ["Ga", 0.9961, 0.9952, 0.0011], ["Ga", 0.1595, 0.3221, 0.9996], ["Ga", 0.3306, 0.6597, 0.9996], ["Ga", 0.3335, 0.158, 0.0027], ["Ga", 0.498, 0.5001, 0.0017], ["Ga", 0.6712, 0.8302, 0.9998], ["Ga", 0.4961, 0.9896, 0.0009], ["Ga", 0.6616, 0.3278, 0.0017], ["Ga", 0.8305, 0.6611, 0.9996], ["Ga", 0.8254, 0.1617, 0.0022], ["N", 0.1682, 0.6691, 0.0134], ["N", 0.3338, 0.9935, 0.015], ["N", 0.1663, 0.1589, 0.014], ["N", 0.3249, 0.4895, 0.0138], ["N", 0.5012, 0.8247, 0.0135], ["N", 0.497, 0.3292, 0.0139], ["N", 0.6667, 0.6637, 0.0146], ["N", 0.8331, 0.9996, 0.0151], ["N", 0.6592, 0.1625, 0.0146], ["N", 0.8266, 0.4921, 0.014], ["N", 0.9971, 0.8302, 0.0139], ["N", 0.9957, 0.333, 0.0121], ["Ga", 0.1672, 0.6676, 0.0556], ["Ga", 0.3332, 0.9982, 0.0567], ["Ga", 0.1663, 0.1657, 0.0565], ["Ga", 0.332, 0.4988, 0.0561], ["Ga", 0.5004, 0.8315, 0.0559], ["Ga", 0.5001, 0.3332, 0.0566], ["Ga", 0.6676, 0.6669, 0.0563], ["Ga", 0.8331, 0.9993, 0.0568], ["Ga", 0.6654, 0.1662, 0.0568], ["Ga", 0.833, 0.4995, 0.0561], ["Ga", 0.9999, 0.8328, 0.056], ["Ga", 0.9998, 0.3344, 0.0555], ["N", 0.0, 0.5, 0.07], ["N", 0.1667, 0.8333, 0.07], ["N", 0.0, 0.0, 0.07], ["N", 0.1667, 0.3333, 0.07], ["N", 0.3333, 0.6667, 0.07], ["N", 0.3333, 0.1667, 0.07], ["N", 0.5, 0.5, 0.07], ["N", 0.6667, 0.8333, 0.07], ["N", 0.5, 0.0, 0.07], ["N", 0.6667, 0.3333, 0.07], ["N", 0.8333, 0.6667, 0.07], ["N", 0.8333, 0.1667, 0.07], ["Ga", 0.0, 0.5, 0.1124], ["Ga", 0.1667, 0.8333, 0.1124], ["Ga", 0.0, 0.0, 0.1124], ["Ga", 0.1667, 0.3333, 0.1124], ["Ga", 0.3333, 0.6667, 0.1124], ["Ga", 0.3333, 0.1667, 0.1124], ["Ga", 0.5, 0.5, 0.1124], ["Ga", 0.6667, 0.8333, 0.1124], ["Ga", 0.5, 0.0, 0.1124], ["Ga", 0.6667, 0.3333, 0.1124], ["Ga", 0.8333, 0.6667, 0.1124], ["Ga", 0.8333, 0.1667, 0.1124], ["N", 0.1667, 0.6667, 0.1262], ["N", 0.3333, 1.0, 0.1262], ["N", 0.1667, 0.1667, 0.1262], ["N", 0.3333, 0.5, 0.1262], ["N", 0.5, 0.8333, 0.1262], ["N", 0.5, 0.3333, 0.1262], ["N", 0.6667, 0.6667, 0.1262], ["N", 0.8333, 1.0, 0.1262], ["N", 0.6667, 0.1667, 0.1262], ["N", 0.8333, 0.5, 0.1262], ["N", 0.0, 0.8333, 0.1262], ["N", 1.0, 0.3333, 0.1262], ["Ga", 0.1667, 0.6667, 0.1686], ["Ga", 0.3333, 1.0, 0.1686], ["Ga", 0.1667, 0.1667, 0.1686], ["Ga", 0.3333, 0.5, 0.1686], ["Ga", 0.5, 0.8333, 0.1686], ["Ga", 0.5, 0.3333, 0.1686], ["Ga", 0.6667, 0.6667, 0.1686], ["Ga", 0.8333, 1.0, 0.1686], ["Ga", 0.6667, 0.1667, 0.1686], ["Ga", 0.8333, 0.5, 0.1686], ["Ga", 0.0, 0.8333, 0.1686], ["Ga", 1.0, 0.3333, 0.1686], ["N", 0.0, 0.5, 0.1824], ["N", 0.1667, 0.8333, 0.1824], ["N", 0.0, 0.0, 0.1824], ["N", 0.1667, 0.3333, 0.1824], ["N", 0.3333, 0.6667, 0.1824], ["N", 0.3333, 0.1667, 0.1824], ["N", 0.5, 0.5, 0.1824], ["N", 0.6667, 0.8333, 0.1824], ["N", 0.5, 0.0, 0.1824], ["N", 0.6667, 0.3333, 0.1824], ["N", 0.8333, 0.6667, 0.1824], ["N", 0.8333, 0.1667, 0.1824], ["Ga", 0.0, 0.5, 0.2248], ["Ga", 0.1667, 0.8333, 0.2248], ["Ga", 0.0, 0.0, 0.2248], ["Ga", 0.1667, 0.3333, 0.2248], ["Ga", 0.3333, 0.6667, 0.2248], ["Ga", 0.3333, 0.1667, 0.2248], ["Ga", 0.5, 0.5, 0.2248], ["Ga", 0.6667, 0.8333, 0.2248], ["Ga", 0.5, 0.0, 0.2248], ["Ga", 0.6667, 0.3333, 0.2248], ["Ga", 0.8333, 0.6667, 0.2248], ["Ga", 0.8333, 0.1667, 0.2248], ["N", 0.1667, 0.6667, 0.2386], ["N", 0.3333, 1.0, 0.2386], ["N", 0.1667, 0.1667, 0.2386], ["N", 0.3333, 0.5, 0.2386], ["N", 0.5, 0.8333, 0.2386], ["N", 0.5, 0.3333, 0.2386], ["N", 0.6667, 0.6667, 0.2386], ["N", 0.8333, 1.0, 0.2386], ["N", 0.6667, 0.1667, 0.2386], ["N", 0.8333, 0.5, 0.2386], ["N", 0.0, 0.8333, 0.2386], ["N", 1.0, 0.3333, 0.2386], ["H", 0.3333, 1.0, 0.2607], ["H", 0.1667, 0.1667, 0.2607], ["H", 0.3333, 0.5, 0.2607], ["H", 0.5, 0.8333, 0.2607], ["H", 0.6667, 0.6667, 0.2607], ["H", 0.6667, 0.1667, 0.2607], ["H", 0.8333, 0.5, 0.2607], ["H", 0.0, 0.8333, 0.2607], ["H", 1.0, 0.3333, 0.2607], ["B", 0.4711, 0.2403, 0.8079], ["O", 0.8621, 0.1536, 0.8282], ["O", 0.908, 0.5889, 0.918], ["O", 0.0981, 0.4479, 0.7736], ["La", 0.6394, 0.5903, 0.7346], ["B", 0.2352, 0.1666, 0.6989], ["O", 0.3764, 0.0501, 0.8844], ["O", 0.2823, 0.1558, 0.7257], ["B", 0.9435, 0.6402, 0.8196], ["O", 0.8535, 0.6624, 0.9612], ["B", 0.3909, 0.3733, 0.7773], ["O", 0.8552, 0.8557, 0.9189], ["B", 0.011, 0.1497, 0.9487], ["O", 0.1892, 0.086, 0.87], ["O", 0.2727, 0.387, 0.7707], ["O", 0.6139, 0.8321, 0.8653], ["O", 0.6065, 0.3407, 0.8017], ["O", 0.4639, 0.6798, 0.6614], ["O", 0.9327, 0.1, 0.6612], ["O", 0.7579, 0.1072, 0.9643], ["B", 0.9189, 0.8146, 0.8559], ["B", 0.4342, 0.4424, 0.9399], ["B", 0.2644, 0.0591, 0.8909], ["B", 0.8346, 0.8884, 0.9462], ["La", 0.2044, 0.9391, 0.8082], ["O", 0.6654, 0.7663, 0.6908], ["O", 0.3819, 0.6709, 0.7097], ["O", 0.9625, 0.0078, 0.9592], ["O", 0.3454, 0.479, 0.9283], ["O", 0.5668, 0.679, 0.8255], ["O", 0.8229, 0.3027, 0.9329], ["O", 0.5744, 0.8986, 0.82], ["O", 0.9007, 0.4742, 0.7626], ["O", 0.7165, 0.8864, 0.7356], ["O", 0.5206, 0.2046, 0.7258], ["B", 0.7162, 0.2472, 0.6633], ["O", 0.7983, 0.5487, 0.8168], ["O", 0.0032, 0.5598, 0.9616], ["B", 0.7109, 0.4098, 0.8219], ["O", 0.3626, 0.1414, 0.9605], ["B", 0.5159, 0.6366, 0.7978], ["O", 0.9496, 0.2437, 0.7267], ["O", 0.2803, 0.9683, 0.6793], ["O", 0.0656, 0.2444, 0.7979], ["O", 0.0943, 0.0918, 0.6934], ["O", 0.224, 0.7496, 0.7007], ["B", 0.6268, 0.029, 0.9493], ["O", 0.175, 0.9039, 0.9622], ["O", 0.0138, 0.5789, 0.8363], ["O", 0.0069, 0.6847, 0.7908], ["O", 0.8662, 0.6985, 0.6479], ["B", 0.9187, 0.1886, 0.8005], ["O", 0.5116, 0.9544, 0.7759], ["O", 0.0982, 0.4213, 0.6895], ["O", 0.6723, 0.0569, 0.9211], ["O", 0.8476, 0.2152, 0.8753], ["O", 0.0251, 0.9599, 0.7804], ["B", 0.0637, 0.0786, 0.8641], ["O", 0.6856, 0.8616, 0.6442], ["O", 0.068, 0.0082, 0.6443], ["La", 0.7144, 0.1024, 0.7427], ["O", 0.8237, 0.7246, 0.8755], ["B", 0.958, 0.4015, 0.7741], ["O", 0.4574, 0.3537, 0.7506], ["O", 0.3225, 0.6377, 0.9611], ["O", 0.4876, 0.7282, 0.782], ["B", 0.6235, 0.3033, 0.7068], ["O", 0.0079, 0.4633, 0.647], ["B", 0.8133, 0.1679, 0.9327], ["B", 0.304, 0.5734, 0.9359], ["B", 0.9984, 0.7457, 0.6576], ["O", 0.7163, 0.8316, 0.9612], ["B", 0.9181, 0.185, 0.8558], ["O", 0.5019, 0.9696, 0.9614], ["O", 0.0446, 0.1905, 0.8627], ["O", 0.5156, 0.5002, 0.9632], ["B", 0.7111, 0.886, 0.7072], ["B", 0.4106, 0.6091, 0.6877], ["O", 0.4343, 0.8869, 0.7288], ["B", 0.6053, 0.7683, 0.6637], ["B", 0.1567, 0.6541, 0.8426], ["O", 0.951, 0.9518, 0.8564], ["O", 0.6256, 0.6877, 0.902], ["O", 0.6493, 0.4317, 0.7041], ["O", 0.1726, 0.3774, 0.6454], ["B", 0.1481, 0.3579, 0.7812], ["O", 0.2109, 0.036, 0.9191], ["O", 0.406, 0.487, 0.6931], ["La", 0.5876, 0.116, 0.8642], ["B", 0.0349, 0.063, 0.6664], ["B", 0.3449, 0.7719, 0.712], ["O", 0.28, 0.9044, 0.7639], ["O", 0.3659, 0.2629, 0.7973], ["B", 0.9168, 0.6067, 0.7685], ["B", 0.0247, 0.3313, 0.7084], ["B", 0.3948, 0.911, 0.7559], ["O", 0.9346, 0.1616, 0.9271], ["O", 0.4665, 0.4401, 0.646], ["B", 0.2783, 0.6058, 0.8855], ["O", 0.8514, 0.045, 0.782], ["B", 0.5478, 0.7128, 0.8831], ["B", 0.1821, 0.8365, 0.6881], ["O", 0.1183, 0.2565, 0.9621], ["O", 0.6091, 0.2864, 0.9532], ["B", 0.3997, 0.3943, 0.671], ["O", 0.3225, 0.258, 0.6787], ["O", 0.1796, 0.5787, 0.8647], ["O", 0.435, 0.9414, 0.6464], ["O", 0.8647, 0.2659, 0.7835], ["B", 0.522, 0.8572, 0.7926], ["O", 0.6956, 0.2406, 0.6932], ["O", 0.4088, 0.6311, 0.8784], ["O", 0.249, 0.7769, 0.832], ["O", 0.2366, 0.5999, 0.9133], ["O", 0.4388, 0.3291, 0.9273], ["B", 0.2449, 0.0169, 0.946], ["B", 0.4175, 0.237, 0.7344], ["O", 0.7336, 0.0097, 0.6931], ["B", 0.9231, 0.6045, 0.947], ["O", 0.4006, 0.1344, 0.6421], ["B", 0.371, 0.0139, 0.6558], ["B", 0.6961, 0.2975, 0.928], ["O", 0.0401, 0.7859, 0.6861], ["B", 0.0914, 0.4207, 0.6578], ["O", 0.6938, 0.3285, 0.6463], ["O", 0.9776, 0.775, 0.835], ["O", 0.4371, 0.1207, 0.8223], ["La", 0.9051, 0.4521, 0.8832], ["B", 0.7708, 0.757, 0.8994], ["B", 0.5854, 0.8019, 0.8368], ["B", 0.8054, 0.0761, 0.6682], ["O", 0.7648, 0.1572, 0.6517], ["O", 0.1043, 0.7523, 0.6406], ["O", 0.8408, 0.6469, 0.7531], ["O", 0.5075, 0.5232, 0.7853], ["O", 0.6527, 0.2968, 0.9016], ["B", 0.9405, 0.0014, 0.7803], ["O", 0.721, 0.3444, 0.8457], ["B", 0.4726, 0.2567, 0.9455]]}, "structure_after_r2scan": {"lattice_angstrom": [[9.567, 5.524, 0.0], [-9.567, 5.524, 0.0], [0.0, 0.0, 46.214]], "sites_fractional": [["Ga", 0.0013, 0.5018, 0.6078], ["Ga", 0.1627, 0.8312, 0.605], ["Ga", 0.0074, 0.0046, 0.6073], ["Ga", 0.1691, 0.3401, 0.6064], ["Ga", 0.3366, 0.6684, 0.6011], ["Ga", 0.3368, 0.164, 0.6071], ["Ga", 0.5026, 0.4998, 0.6085], ["Ga", 0.6713, 0.8372, 0.606], ["Ga", 0.4916, 0.9982, 0.6087], ["Ga", 0.6671, 0.3358, 0.6074], ["Ga", 0.8412, 0.6741, 0.6096], ["Ga", 0.8298, 0.1697, 0.6056], ["N", 0.168, 0.6634, 0.5922], ["N", 0.3291, 0.9951, 0.5915], ["N", 0.1736, 0.1751, 0.5938], ["N", 0.3392, 0.5031, 0.5925], ["N", 0.5029, 0.837, 0.5933], ["N", 0.5021, 0.3353, 0.5934], ["N", 0.6702, 0.6682, 0.5947], ["N", 0.8391, 0.007, 0.5938], ["N", 0.6617, 0.1643, 0.5939], ["N", 0.8366, 0.5042, 0.5942], ["N", 0.9996, 0.8382, 0.5918], ["N", 0.9974, 0.3325, 0.5931], ["Ga", 0.1656, 0.6662, 0.5501], ["Ga", 0.3328, 0.9994, 0.5505], ["Ga", 0.1681, 0.1675, 0.5514], ["Ga", 0.3347, 0.4993, 0.5503], ["Ga", 0.5014, 0.8356, 0.5505], ["Ga", 0.5002, 0.3336, 0.5514], ["Ga", 0.6677, 0.6661, 0.5519], ["Ga", 0.8353, 0.0015, 0.5511], ["Ga", 0.6652, 0.1663, 0.5512], ["Ga", 0.8339, 0.5013, 0.5518], ["Ga", 0.9992, 0.8336, 0.5507], ["Ga", 0.9996, 0.3334, 0.5509], ["N", 0.0, 0.5, 0.5371], ["N", 0.1667, 0.8333, 0.5371], ["N", 0.0, 0.0, 0.5371], ["N", 0.1667, 0.3333, 0.5371], ["N", 0.3333, 0.6667, 0.5371], ["N", 0.3333, 0.1667, 0.5371], ["N", 0.5, 0.5, 0.5371], ["N", 0.6667, 0.8333, 0.5371], ["N", 0.5, 0.0, 0.5371], ["N", 0.6667, 0.3333, 0.5371], ["N", 0.8333, 0.6667, 0.5371], ["N", 0.8333, 0.1667, 0.5371], ["Ga", 0.0, 0.5, 0.4947], ["Ga", 0.1667, 0.8333, 0.4947], ["Ga", 0.0, 0.0, 0.4947], ["Ga", 0.1667, 0.3333, 0.4947], ["Ga", 0.3333, 0.6667, 0.4947], ["Ga", 0.3333, 0.1667, 0.4947], ["Ga", 0.5, 0.5, 0.4947], ["Ga", 0.6667, 0.8333, 0.4947], ["Ga", 0.5, 0.0, 0.4947], ["Ga", 0.6667, 0.3333, 0.4947], ["Ga", 0.8333, 0.6667, 0.4947], ["Ga", 0.8333, 0.1667, 0.4947], ["N", 0.1667, 0.6667, 0.4809], ["N", 0.3333, 1.0, 0.4809], ["N", 0.1667, 0.1667, 0.4809], ["N", 0.3333, 0.5, 0.4809], ["N", 0.5, 0.8333, 0.4809], ["N", 0.5, 0.3333, 0.4809], ["N", 0.6667, 0.6667, 0.4809], ["N", 0.8333, 1.0, 0.4809], ["N", 0.6667, 0.1667, 0.4809], ["N", 0.8333, 0.5, 0.4809], ["N", 0.0, 0.8333, 0.4809], ["N", 1.0, 0.3333, 0.4809], ["Ga", 0.1667, 0.6667, 0.4385], ["Ga", 0.3333, 1.0, 0.4385], ["Ga", 0.1667, 0.1667, 0.4385], ["Ga", 0.3333, 0.5, 0.4385], ["Ga", 0.5, 0.8333, 0.4385], ["Ga", 0.5, 0.3333, 0.4385], ["Ga", 0.6667, 0.6667, 0.4385], ["Ga", 0.8333, 1.0, 0.4385], ["Ga", 0.6667, 0.1667, 0.4385], ["Ga", 0.8333, 0.5, 0.4385], ["Ga", 0.0, 0.8333, 0.4385], ["Ga", 1.0, 0.3333, 0.4385], ["N", 0.0, 0.5, 0.4247], ["N", 0.1667, 0.8333, 0.4247], ["N", 0.0, 0.0, 0.4247], ["N", 0.1667, 0.3333, 0.4247], ["N", 0.3333, 0.6667, 0.4247], ["N", 0.3333, 0.1667, 0.4247], ["N", 0.5, 0.5, 0.4247], ["N", 0.6667, 0.8333, 0.4247], ["N", 0.5, 0.0, 0.4247], ["N", 0.6667, 0.3333, 0.4247], ["N", 0.8333, 0.6667, 0.4247], ["N", 0.8333, 0.1667, 0.4247], ["Ga", 0.0, 0.5, 0.3823], ["Ga", 0.1667, 0.8333, 0.3823], ["Ga", 0.0, 0.0, 0.3823], ["Ga", 0.1667, 0.3333, 0.3823], ["Ga", 0.3333, 0.6667, 0.3823], ["Ga", 0.3333, 0.1667, 0.3823], ["Ga", 0.5, 0.5, 0.3823], ["Ga", 0.6667, 0.8333, 0.3823], ["Ga", 0.5, 0.0, 0.3823], ["Ga", 0.6667, 0.3333, 0.3823], ["Ga", 0.8333, 0.6667, 0.3823], ["Ga", 0.8333, 0.1667, 0.3823], ["N", 0.1667, 0.6667, 0.3685], ["N", 0.3333, 1.0, 0.3685], ["N", 0.1667, 0.1667, 0.3685], ["N", 0.3333, 0.5, 0.3685], ["N", 0.5, 0.8333, 0.3685], ["N", 0.5, 0.3333, 0.3685], ["N", 0.6667, 0.6667, 0.3685], ["N", 0.8333, 1.0, 0.3685], ["N", 0.6667, 0.1667, 0.3685], ["N", 0.8333, 0.5, 0.3685], ["N", 0.0, 0.8333, 0.3685], ["N", 1.0, 0.3333, 0.3685], ["H", 0.3333, 1.0, 0.3464], ["H", 0.1667, 0.1667, 0.3464], ["H", 0.3333, 0.5, 0.3464], ["H", 0.5, 0.8333, 0.3464], ["H", 0.6667, 0.6667, 0.3464], ["H", 0.6667, 0.1667, 0.3464], ["H", 0.8333, 0.5, 0.3464], ["H", 0.0, 0.8333, 0.3464], ["H", 1.0, 0.3333, 0.3464], ["Ga", 0.0059, 0.5192, 0.9991], ["Ga", 0.1537, 0.8254, 0.9955], ["Ga", 0.9998, 0.0009, 0.0008], ["Ga", 0.1645, 0.3297, 0.9998], ["Ga", 0.3311, 0.6602, 1.0], ["Ga", 0.3318, 0.1572, 0.0019], ["Ga", 0.4982, 0.5018, 0.0021], ["Ga", 0.6723, 0.8346, 0.9999], ["Ga", 0.4958, 0.9922, 0.0001], ["Ga", 0.6622, 0.3305, 0.0011], ["Ga", 0.828, 0.6651, 0.9997], ["Ga", 0.8269, 0.1663, 0.003], ["N", 0.1743, 0.6726, 0.0151], ["N", 0.3304, 0.991, 0.0135], ["N", 0.1679, 0.1638, 0.014], ["N", 0.3278, 0.4931, 0.0147], ["N", 0.5015, 0.8279, 0.0129], ["N", 0.497, 0.3305, 0.0136], ["N", 0.6657, 0.6668, 0.0148], ["N", 0.835, 0.0039, 0.0154], ["N", 0.6587, 0.1647, 0.0148], ["N", 0.8282, 0.4958, 0.0133], ["N", 0.9951, 0.8326, 0.0136], ["N", 0.9981, 0.3396, 0.0115], ["Ga", 0.1683, 0.6686, 0.0561], ["Ga", 0.3322, 0.997, 0.0556], ["Ga", 0.1666, 0.1661, 0.0563], ["Ga", 0.3322, 0.4995, 0.0564], ["Ga", 0.5001, 0.8321, 0.0555], ["Ga", 0.4997, 0.3331, 0.0563], ["Ga", 0.6675, 0.6675, 0.0564], ["Ga", 0.8335, 0.9997, 0.0568], ["Ga", 0.6647, 0.1662, 0.0567], ["Ga", 0.8331, 0.4997, 0.0559], ["Ga", 0.0003, 0.8333, 0.0556], ["Ga", 0.0005, 0.3357, 0.0553], ["N", 0.0, 0.5, 0.07], ["N", 0.1667, 0.8333, 0.07], ["N", 0.0, 0.0, 0.07], ["N", 0.1667, 0.3333, 0.07], ["N", 0.3333, 0.6667, 0.07], ["N", 0.3333, 0.1667, 0.07], ["N", 0.5, 0.5, 0.07], ["N", 0.6667, 0.8333, 0.07], ["N", 0.5, 0.0, 0.07], ["N", 0.6667, 0.3333, 0.07], ["N", 0.8333, 0.6667, 0.07], ["N", 0.8333, 0.1667, 0.07], ["Ga", 0.0, 0.5, 0.1124], ["Ga", 0.1667, 0.8333, 0.1124], ["Ga", 0.0, 0.0, 0.1124], ["Ga", 0.1667, 0.3333, 0.1124], ["Ga", 0.3333, 0.6667, 0.1124], ["Ga", 0.3333, 0.1667, 0.1124], ["Ga", 0.5, 0.5, 0.1124], ["Ga", 0.6667, 0.8333, 0.1124], ["Ga", 0.5, 0.0, 0.1124], ["Ga", 0.6667, 0.3333, 0.1124], ["Ga", 0.8333, 0.6667, 0.1124], ["Ga", 0.8333, 0.1667, 0.1124], ["N", 0.1667, 0.6667, 0.1262], ["N", 0.3333, 1.0, 0.1262], ["N", 0.1667, 0.1667, 0.1262], ["N", 0.3333, 0.5, 0.1262], ["N", 0.5, 0.8333, 0.1262], ["N", 0.5, 0.3333, 0.1262], ["N", 0.6667, 0.6667, 0.1262], ["N", 0.8333, 1.0, 0.1262], ["N", 0.6667, 0.1667, 0.1262], ["N", 0.8333, 0.5, 0.1262], ["N", 0.0, 0.8333, 0.1262], ["N", 1.0, 0.3333, 0.1262], ["Ga", 0.1667, 0.6667, 0.1686], ["Ga", 0.3333, 1.0, 0.1686], ["Ga", 0.1667, 0.1667, 0.1686], ["Ga", 0.3333, 0.5, 0.1686], ["Ga", 0.5, 0.8333, 0.1686], ["Ga", 0.5, 0.3333, 0.1686], ["Ga", 0.6667, 0.6667, 0.1686], ["Ga", 0.8333, 1.0, 0.1686], ["Ga", 0.6667, 0.1667, 0.1686], ["Ga", 0.8333, 0.5, 0.1686], ["Ga", 0.0, 0.8333, 0.1686], ["Ga", 1.0, 0.3333, 0.1686], ["N", 0.0, 0.5, 0.1824], ["N", 0.1667, 0.8333, 0.1824], ["N", 0.0, 0.0, 0.1824], ["N", 0.1667, 0.3333, 0.1824], ["N", 0.3333, 0.6667, 0.1824], ["N", 0.3333, 0.1667, 0.1824], ["N", 0.5, 0.5, 0.1824], ["N", 0.6667, 0.8333, 0.1824], ["N", 0.5, 0.0, 0.1824], ["N", 0.6667, 0.3333, 0.1824], ["N", 0.8333, 0.6667, 0.1824], ["N", 0.8333, 0.1667, 0.1824], ["Ga", 0.0, 0.5, 0.2248], ["Ga", 0.1667, 0.8333, 0.2248], ["Ga", 0.0, 0.0, 0.2248], ["Ga", 0.1667, 0.3333, 0.2248], ["Ga", 0.3333, 0.6667, 0.2248], ["Ga", 0.3333, 0.1667, 0.2248], ["Ga", 0.5, 0.5, 0.2248], ["Ga", 0.6667, 0.8333, 0.2248], ["Ga", 0.5, 0.0, 0.2248], ["Ga", 0.6667, 0.3333, 0.2248], ["Ga", 0.8333, 0.6667, 0.2248], ["Ga", 0.8333, 0.1667, 0.2248], ["N", 0.1667, 0.6667, 0.2386], ["N", 0.3333, 1.0, 0.2386], ["N", 0.1667, 0.1667, 0.2386], ["N", 0.3333, 0.5, 0.2386], ["N", 0.5, 0.8333, 0.2386], ["N", 0.5, 0.3333, 0.2386], ["N", 0.6667, 0.6667, 0.2386], ["N", 0.8333, 1.0, 0.2386], ["N", 0.6667, 0.1667, 0.2386], ["N", 0.8333, 0.5, 0.2386], ["N", 0.0, 0.8333, 0.2386], ["N", 1.0, 0.3333, 0.2386], ["H", 0.3333, 1.0, 0.2607], ["H", 0.1667, 0.1667, 0.2607], ["H", 0.3333, 0.5, 0.2607], ["H", 0.5, 0.8333, 0.2607], ["H", 0.6667, 0.6667, 0.2607], ["H", 0.6667, 0.1667, 0.2607], ["H", 0.8333, 0.5, 0.2607], ["H", 0.0, 0.8333, 0.2607], ["H", 1.0, 0.3333, 0.2607], ["B", 0.4934, 0.3193, 0.8118], ["O", 0.8843, 0.2224, 0.8288], ["O", 0.9639, 0.6594, 0.9206], ["O", 0.1203, 0.5071, 0.7721], ["La", 0.6677, 0.6408, 0.7365], ["B", 0.2644, 0.2177, 0.6973], ["O", 0.4042, 0.1221, 0.8878], ["O", 0.3117, 0.2123, 0.7242], ["B", 0.9726, 0.723, 0.8225], ["O", 0.831, 0.6624, 0.9605], ["B", 0.4052, 0.4279, 0.7769], ["O", 0.8671, 0.8887, 0.9203], ["B", 0.0226, 0.1772, 0.9492], ["O", 0.2151, 0.152, 0.871], ["O", 0.2837, 0.4298, 0.7674], ["O", 0.6392, 0.8875, 0.8653], ["O", 0.6221, 0.4352, 0.8087], ["O", 0.4702, 0.7244, 0.6656], ["O", 0.9472, 0.1344, 0.6622], ["O", 0.7664, 0.1307, 0.9645], ["B", 0.9402, 0.8797, 0.8594], ["B", 0.4386, 0.4656, 0.939], ["B", 0.2832, 0.1168, 0.8922], ["B", 0.8391, 0.9171, 0.9472], ["La", 0.2339, 0.0183, 0.8093], ["O", 0.6773, 0.808, 0.6931], ["O", 0.3903, 0.7051, 0.7143], ["O", 0.9625, 0.0357, 0.9604], ["O", 0.3557, 0.504, 0.9248], ["O", 0.5611, 0.725, 0.8263], ["O", 0.8441, 0.3466, 0.9389], ["O", 0.5983, 0.9575, 0.8207], ["O", 0.9289, 0.5484, 0.7663], ["O", 0.735, 0.9348, 0.7374], ["O", 0.5469, 0.2551, 0.7273], ["B", 0.7255, 0.2782, 0.6643], ["O", 0.8275, 0.6321, 0.8199], ["O", 0.0388, 0.6541, 0.9693], ["B", 0.7375, 0.4959, 0.8266], ["O", 0.3721, 0.165, 0.9593], ["B", 0.5195, 0.692, 0.7978], ["O", 0.9734, 0.2904, 0.7275], ["O", 0.293, 0.9806, 0.6825], ["O", 0.085, 0.3074, 0.798], ["O", 0.1243, 0.1377, 0.6914], ["O", 0.2225, 0.7753, 0.7099], ["B", 0.6373, 0.0601, 0.9487], ["O", 0.1664, 0.9482, 0.964], ["O", 0.0417, 0.6636, 0.84], ["O", 0.0372, 0.7621, 0.7937], ["O", 0.8792, 0.7087, 0.6481], ["B", 0.9393, 0.2548, 0.8009], ["O", 0.5337, 0.0197, 0.7774], ["O", 0.124, 0.4551, 0.6886], ["O", 0.6877, 0.1085, 0.9212], ["O", 0.8754, 0.2785, 0.8766], ["O", 0.0512, 0.0326, 0.7809], ["B", 0.0861, 0.1412, 0.8669], ["O", 0.6936, 0.8795, 0.6444], ["O", 0.0616, 0.0195, 0.6453], ["La", 0.7357, 0.152, 0.7436], ["O", 0.8392, 0.7725, 0.8756], ["B", 0.9819, 0.4676, 0.7747], ["O", 0.4812, 0.4023, 0.7523], ["O", 0.2926, 0.6197, 0.962], ["O", 0.4981, 0.7893, 0.7826], ["B", 0.6487, 0.3516, 0.7079], ["O", 0.0147, 0.4778, 0.6468], ["B", 0.8283, 0.2077, 0.9353], ["B", 0.2926, 0.5754, 0.9353], ["B", 0.0124, 0.7637, 0.6583], ["O", 0.7191, 0.852, 0.9614], ["B", 0.9428, 0.2488, 0.8562], ["O", 0.5112, 0.9883, 0.9601], ["O", 0.0696, 0.253, 0.8619], ["O", 0.5057, 0.5218, 0.9637], ["B", 0.7257, 0.9295, 0.709], ["B", 0.4229, 0.6504, 0.6916], ["O", 0.4468, 0.9258, 0.7322], ["B", 0.613, 0.8021, 0.6659], ["B", 0.1851, 0.7361, 0.8452], ["O", 0.968, 0.0123, 0.8654], ["O", 0.6387, 0.7368, 0.902], ["O", 0.6758, 0.4804, 0.7053], ["O", 0.1847, 0.3992, 0.6442], ["B", 0.1661, 0.4136, 0.7794], ["O", 0.211, 0.0674, 0.9185], ["O", 0.4271, 0.5305, 0.6952], ["La", 0.6143, 0.1926, 0.8656], ["B", 0.0486, 0.0939, 0.6664], ["B", 0.3517, 0.8046, 0.7181], ["O", 0.3087, 0.9844, 0.7646], ["O", 0.3822, 0.3254, 0.7989], ["B", 0.9477, 0.6819, 0.7716], ["B", 0.0512, 0.3737, 0.7089], ["B", 0.4153, 0.9731, 0.7575], ["O", 0.9479, 0.1996, 0.9287], ["O", 0.5012, 0.5062, 0.6476], ["B", 0.2896, 0.6656, 0.889], ["O", 0.8684, 0.1061, 0.783], ["B", 0.5679, 0.7819, 0.8858], ["B", 0.188, 0.8556, 0.6927], ["O", 0.1398, 0.2778, 0.9614], ["O", 0.6187, 0.3141, 0.9548], ["B", 0.4287, 0.4474, 0.6718], ["O", 0.3522, 0.3085, 0.6769], ["O", 0.2074, 0.6552, 0.866], ["O", 0.4469, 0.9688, 0.6471], ["O", 0.886, 0.3304, 0.7833], ["B", 0.541, 0.9191, 0.7938], ["O", 0.7198, 0.2871, 0.6943], ["O", 0.4303, 0.7354, 0.8878], ["O", 0.2785, 0.8579, 0.8343], ["O", 0.2186, 0.6007, 0.9135], ["O", 0.4526, 0.3565, 0.9271], ["B", 0.244, 0.0508, 0.9456], ["B", 0.4432, 0.2893, 0.7351], ["O", 0.7492, 0.0512, 0.6942], ["B", 0.944, 0.66, 0.9489], ["O", 0.3749, 0.1379, 0.6435], ["B", 0.3699, 0.0273, 0.6572], ["B", 0.7221, 0.3466, 0.9314], ["O", 0.048, 0.8034, 0.6869], ["B", 0.1046, 0.442, 0.6573], ["O", 0.6822, 0.3416, 0.6466], ["O", 0.0065, 0.8595, 0.8368], ["O", 0.4686, 0.1998, 0.8251], ["La", 0.9421, 0.5168, 0.8851], ["B", 0.7825, 0.798, 0.8997], ["B", 0.5993, 0.8547, 0.8375], ["B", 0.8239, 0.1183, 0.6699], ["O", 0.7792, 0.1928, 0.653], ["O", 0.1233, 0.7776, 0.642], ["O", 0.8715, 0.7205, 0.7556], ["O", 0.5126, 0.5822, 0.7837], ["O", 0.6948, 0.3668, 0.9049], ["B", 0.9614, 0.0672, 0.7812], ["O", 0.7547, 0.4251, 0.8485], ["B", 0.483, 0.2822, 0.9455]]}, "definitions": "The barrier for holes is the channel's valence edge less the insulator's, and that for electrons is the insulator's conduction edge less the channel's. By our own rule, the glass's valence edge passes over one filled level for every 20 anions, which in oxides usually puts it 0.2 to 0.7 eV under the highest, and with nitrogen can put it further. Its conduction edge passes over up to as many empty levels that are spread over fewer than ten atoms.", "run_times": ["r²SCAN and HSE06 on the channel's crystal (4 atoms): 11 s on 16 vCPUs (Intel Xeon).", "melt, quench and vibrations of the glass with PET-MAD, 6 runs (125 atoms): 1,026 to 1,188 s each on 4 vCPUs (Intel Xeon).", "r²SCAN relaxation of the glass in the DFT code, 6 runs (125 atoms): 302 to 1,343 s each on 16 vCPUs (AMD EPYC, Intel Xeon).", "levels of the glass in the DFT code, once with HSE06 and twice with dielectric-dependent PBE0, 6 runs (125 atoms): 295 to 780 s each on 16 vCPUs (Intel Xeon).", "melt and quench of the insulator on the channel with PET-MAD, 10 runs (307 atoms): 1,076 to 1,894 s each on 16 vCPUs (AMD EPYC, Intel Xeon).", "r²SCAN relaxation of the stack in the DFT code, 10 runs (397 atoms): 549 to 1,030 s each on 16 vCPUs (Intel Xeon)."]}